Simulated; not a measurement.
{"formula": "Ca2SiO4", "space_group": "P2_1/c", "property": "point defect", "of": {"defect": "O vacancy", "site": ["O", "4e", 0.1499, 0.1679, 0.1375]}, "method": {"name": "r²SCAN supercell at one k-point, searched from several starting structures in PBEsol, corrected for its size, and set against HSE06's band edges", "program": "VASP 6.6.1, with our DFT code for the band edges and the permittivity, and pydefect 0.10.1 for the correction", "known_error": "Seven anion vacancies' levels were 0.6 eV from measured ones on average; formation energies were 0.5 eV off for Schottky and Frenkel pairs, nearly all in halides, and a like calculation of neutral oxygen vacancies was 0.8 eV off."}, "notes": ["The remaining notes are on the crystal's structure and ground state.", "A real form can lie above another if it is made at high pressure or temperature. DFT can also misrank two forms, as r²SCAN puts rutile above anatase, and hcp Co above bcc.", "The gap in r²SCAN is typically 20 to 30% too narrow, by our tests."], "caution": "Some of these results are doubtful; see the notes after them.", "values": {"host_band_gap_eV": 6.64, "stable_charges": [2, 0, -1], "transition_levels": [{"charges": "+2/0", "above_valence_band_eV": 3.7, "below_conduction_band_eV": 2.94}, {"charges": "0/-1", "above_valence_band_eV": 6.14, "below_conduction_band_eV": 0.5}], "formation_energy_with_fermi_level_at_valence_band_top_eV": {"+2": -6.19, "+1": -1.79, "0": 1.21, "-1": 7.35, "-2": 14.15}, "formation_energy_with_fermi_level_in_mid_gap_eV": 0.45, "growth_for_these_energies": {"favours_the_defect": "most", "chemical_potentials_from_elements_at_0_K_eV": {"O": -5.16}, "in_equilibrium_with": ["solid CaO from the Materials Project", "solid CaSi₂ from the Materials Project"]}, "opposite_growth": {"chemical_potentials_from_elements_at_0_K_eV": {"O": -1.1}, "in_equilibrium_with": ["O₂ gas at 1000 K and 1 bar"], "adds_to_formation_energy_eV": 4.06}, "unpaired_electrons": {"+2": 0, "0": 0, "-1": 1}, "capture_of_a_carrier": {"charge_before": -1, "captures": "hole", "zero_phonon_line_eV": 6.14, "relaxation_energy_eV": 1.13, "mean_phonon_energy_meV": 61, "huang_rhys_factor": 18.4, "classical_barrier_to_nonradiative_capture_eV": 5.54, "emission_peak_if_radiative_eV": 5.01, "emission_width_at_300_K_eV": 0.68}}, "structure": {"cell": {"a": 5.505, "b": 6.738, "c": 10.387, "beta": 117.03}, "sites": [["Ca", "4e", 0.017, 0.0023, 0.2985], ["Ca", "4e", 0.2952, 0.6562, 0.5688], ["Si", "4e", 0.3494, 0.2184, 0.5817], ["O", "4e", 0.1499, 0.1679, 0.1375], ["O", "4e", 0.2752, 0.1704, 0.9271], ["O", "4e", 0.2755, 0.5138, 0.0583], ["O", "4e", 0.3287, 0.7501, 0.3066]], "relaxed_in": "r²SCAN", "starting_structure": "a measured one from the Crystallography Open Database"}, "ground_state": {"method": "r²SCAN", "program": "our DFT code", "energy_above_hull_meV_per_atom": 14, "magnetic_order": "none"}, "notes_on_the_results": {"notes": ["Charges from +2 to −2 were calculated, in a supercell of 112 atoms whose images lie 11.5 Å apart. There, at one mean-value k-point, away from Γ, VASP relaxed eleven defect structures with PBEsol, and then, with r²SCAN, the best at each charge that the defect held. A relaxation stops, often at its first step in the second functional, once it is predicted to gain under 4 meV more in the first or 8 meV in the second, and that gain is counted. One that runs out of steps may have up to 50 meV left. The size correction (after Kumagai and Oba) uses a static permittivity of 11.0 to 13.6 by axis. Of three sites it is on the one that is lowest at a charge of +2, by 0.91 and 1.29 eV in PBEsol. Its other charges were started only there, and on another site its levels may differ. Of the four sites that O has, only three were calculated.", "Aligned by the mean electrostatic potential, HSE06's valence-band top lies 0.80 eV below r²SCAN's, and its conduction-band bottom 0.20 eV above r²SCAN's, whose gap is 5.64 eV with the supercell's settings. Unless it is said below, a deep level stays put while those edges move, so its depth changes by that edge's shift.", "The level (+2/0) takes more than one electron at once (negative U), and there the charge +1 lies 0.70 eV higher.", "At a charge of +2, its nearest Si (at first 1.64 Å away) moves about 0.85 Å outwards. At a charge of 0, its nearest Si (at first 1.64 Å away) moves about 0.2 Å inwards. At a charge of −1, with one unpaired electron and 77% of the atoms' spin on five Ca and one O, its nearest Si (at first 1.64 Å away) moves about 0.1 Å inwards.", "At a charge of −1 the defect can capture a hole from the valence-band top, which frees 6.14 eV. The atoms then move, by 3.0 amu^½ Å in mass-weighted distance, and give 1.13 eV to phonons, so the emission peaks at 5.01 eV. Of that relaxation, 0.42 eV is the correction for the cell's size, mostly for the ions' polarisation beyond it. The motion and its forces are only those within the cell. By the forces that set off that motion, the phonons' mean energy is 61 meV, and so the Huang–Rhys factor is 18. That makes the band 0.62 eV wide at half its height in the cold, and 0.68 eV at 300 K. The two states' parabolas cross 5.5 eV up, which is the classical barrier to capture without light. Any error in HSE06's gap passes into these energies. Stiff modes rule the phonons' mean energy, so the Huang–Rhys factor is a lower bound. The hole is taken from its band's edge, though by this method it first traps itself in this crystal, by 1.17 eV, which would lower the zero-phonon line by as much. In our tests in GaN, this method's emission peaks were 0.15 to 0.9 eV too low.", "O₂ is taken as no richer than at 1000 K and 1 bar, and all else is at 0 K. With the Fermi level less than 3.10 eV above the valence-band top its energy is below zero, so it would form until it had pushed the Fermi level back.", "By this method, the last electron at a charge of −1 is bound hardly more deeply, if at all, than one that traps itself in the perfect crystal, which gains 0.65 eV with its self-interaction avoided. So it may belong or pass to the host, and that charge may not be stable. HSE06 often makes so wide a gap too narrow, by a few tenths of an eV or, in the widest, by over 2 eV, so levels may lie further from one edge or both than is given, and one just inside the true gap may be missed. The edges' error also passes into the formation energies of charged states, and of those with a shallow or localised carrier.", "The remaining notes are on the crystal's structure and ground state.", "The crystal lies 14 meV per atom above another structure of this formula, a measured one (COD 9014595) in space group Pnma."]}, "run_times": {"this_property": ["Our DFT code, r²SCAN single point (28 atoms, 30 k-points): 12 s on 4 vCPUs (AMD EPYC).", "Our DFT code, HSE06 single point (28 atoms, 18 k-points): 55 s on 16 vCPUs (AMD EPYC).", "Our DFT code, r²SCAN single point with band energies (28 atoms, 72 k-points, bands at 4 k-points): 8 s on 16 vCPUs (AMD EPYC).", "Our DFT code, r²SCAN DFPT Γ-point phonons, permittivity and Born charges with their ground state (28 atoms, 30 k-points, further k-points of its own for the field's response): 61 s on 16 vCPUs (AMD EPYC).", "pydefect, finite-size charge corrections, 15 runs: 2 to 3 s each on 4 vCPUs (AMD EPYC), summing to 33 s.", "Its runs, timed or not, include those on the perfect crystal, and any on an element, but not those behind its hull of competing phases."]}}